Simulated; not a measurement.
{"formula": "LaCrN2", "space_group": "Cmce", "property": "orbital make-up of the electronic states", "method": {"name": "r²SCAN, with Löwdin's projections of the states", "program": "our DFT code", "known_error": "In our tests on 61 crystals, our DFT code and VASP agreed within 0.05 eV on a centre and 1 point on a share nine times in ten, but another choice of orbitals often changes a share by 10 to 60% of itself, and typically moves a centre by 0.1 eV, or by 0.3 for an early metal's d and 0.7 for a metal's p."}, "notes": ["Our DFT code projects the states on free atoms' orbitals, made orthogonal by Löwdin's method, and our own script averages over energy, so counts and shares are approximate.", "A shell's centre is the mean energy of the middle 80% of its filled states, over all its element's atoms, and its marks are the means around their 10% and 90% points. Its count includes its share of the bonds, so a formally empty shell has one too.", "What a shell has below the lowest energy that is counted, as in the 2s bands of N, O and F, is left out, so its count can be short.", "Energies are from the Fermi level, and states are counted down to −12 eV. A shell may have gaps between its marks, so its centre is a mean and needn't be a level. Weight in a distant band can pull a mark far out, and the centre too.", "Densities of states are of both spins, and are converged to about 5%, except beside narrow peaks and in dips. Those at the Fermi level are averaged over about 0.1 eV, so beside a steep edge they take in its tail.", "The rest of the states lies in shells that aren't named, such as most elements' outer s, or in no orbital, as between the atoms. Most metals' empty p shells aren't projected on, so their neighbours' counts and shares take in part of that weight.", "The d shell of La is wide enough to take in part of the neighbours' states, so its weight in the filled states and at the Fermi level can be too high.", "The f shell of La is empty in the free atom, so its count is mixed in from other states, and its weight in the filled states and at the Fermi level depends much on the projection.", "The remaining notes are on the crystal's structure and ground state.", "r²SCAN can give a metal moments that are too large, or that the real one lacks, and can choose the wrong order."], "structure": {"cell": {"a": 5.362, "b": 11.613, "c": 7.203}, "sites": [["La", "8f", 0, 0.1727, 0.0812], ["Cr", "8f", 0, 0.0627, 0.6495], ["N", "8e", 0.25, 0.3415, 0.25], ["N", "8f", 0, 0.1026, 0.3984]], "relaxed_in": "r²SCAN", "starting_structure": "a calculated one from the Alexandria database"}, "values": {"filled_shells": {"La 5d": {"electrons_per_atom": 1.5, "centre_eV": -3.62, "lower_mark_eV": -5.5, "upper_mark_eV": -0.6}, "La 4f": {"electrons_per_atom": 0.2, "centre_eV": -2.72, "lower_mark_eV": -5.0, "upper_mark_eV": -0.3}, "Cr 3d": {"electrons_per_atom": 4.5, "centre_eV": -2.91, "lower_mark_eV": -5.3, "upper_mark_eV": -0.4}, "N 2p": {"electrons_per_atom": 4.0, "centre_eV": -4.15, "lower_mark_eV": -5.5, "upper_mark_eV": -2.2}}, "states_at_the_fermi_level_per_eV_per_atom": 0.39, "mean_states_per_eV_per_atom_in_ranges_from_the_fermi_level": {"−1.5 to 0 eV": 0.5, "−0.3 to 0 eV": 0.4, "0 to 0.3 eV": 0.32, "0 to 1.5 eV": 0.5}, "shares_at_the_fermi_level_percent": {"Cr 3d": 52, "N 2p": 20, "La 5d": 16, "La 4f": 5, "the rest": 7}, "states_at_the_fermi_level_per_eV_per_atom_of_its_element": {"La 5d": 0.25, "La 4f": 0.082, "Cr 3d": 0.81, "N 2p": 0.15}}, "ground_state": {"method": "r²SCAN", "program": "our DFT code", "energy_above_hull_meV_per_atom": 99, "magnetic_order": "antiferromagnetic"}, "notes_on_the_results": {"notes": ["Within 1.5 eV of the Fermi level the density of states, per eV and atom and averaged over about 0.1 eV, is highest (0.93) at +1.35 eV. Within 1.5 eV of the Fermi level it is lowest (0.036) at the lower end of that range."]}, "run_times": {"this_property": ["Our DFT code, r²SCAN single point with density of states (32 atoms, 105 k-points, 648-point k-mesh for the density of states, spin-polarised): 72 s on 16 vCPUs (AMD EPYC)."]}}